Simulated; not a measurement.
{"material": "P-3m1 PdTe₂(0001) on Pm-3m YPd₃(100)", "family": "joints between two conductors", "design": {"substrate": "YPd3", "film": "PdTe2", "fit": 1}, "method": "One abrupt interface between two stoichiometric slabs in vacuum, at 0 K, with the film strained to the substrate. Indices are on the axes of each space group's standard setting. Each crystal was relaxed beforehand in r²SCAN+rVV10 in VASP. The learned potential PET-MAD ranked its faces and endings, and with D3 chose the arrangement, and but for magnetic metals and some other magnets set the film's thinning and inner displacements and each slab's far face, which DFT holds as they are. r²SCAN+rVV10 in our DFT code (PAW, 480 eV, dipole correction) relaxed up to 6 Å on each side of the interface, and the same atoms of each slab alone, for up to three pairs of endings. The values are those of the pair with the highest work of separation less the cost of its two cuts, which is the potential's less what the bare slabs gain in DFT.", "check_against_measurements": {"summary": "The works were compared with published values for 30 pairs. The 6 pairs of solid elements, whose values rest on estimated surface energies, were 0.27 J/m² off (root mean square), but the 24 of a metal on a carbide, nitride or boride, mostly measured as liquid drops and then raised by 28% (the median by which the solid metals' calculated surface energies exceed their liquids' measured surface tensions), were 1.3 J/m² too high on average, and their differences hardly beat predicting none (1.15 against 1.26 J/m²). The work functions of 41 faces, nearly all of elements, were 0.31 eV off, and 0.11 eV too low on average. Works between other compounds, and the distance, are unchecked. About a fifth of the library was added after this comparison: most of its magnets, ordered alloys and semimetals, every crystal of over 24 atoms, and those with Pr, Nd or a noble gas.", "properties": {"work of separation": {"bar": "missed, with an error in a change of 1.18 J/m², against a bar of 0.45 and 1.44 for predicting no change", "least_change_taken_as_resolved": "1.45 J/m²"}, "contact potential": {"bar": "missed, with an error in a change of 0.41 eV, against a bar of 0.30 and 0.82 for predicting no change", "least_change_taken_as_resolved": "0.45 eV"}}}, "warnings": ["Nothing tests how far the two crystals would react in time, or whether this interface could be grown. Other faces, endings or oxygen contents can give very different values."], "substrate": {"formula": "YPd3", "space_group": "Pm-3m", "lattice_lengths_A": [4.083, 4.083, 4.083], "face": "(100)", "cells_in_the_ending": 1, "outer_planes_before_relaxing": "Pd₂, YPd at 2.0 Å", "on_the_relaxed_bare_face": "each element's outermost atom lies at a depth of 0.0 Å for Pd and 2.0 Å for Y", "bare_work_function_eV": 4.8}, "film": {"formula": "PdTe2", "space_group": "P-3m1", "lattice_lengths_A": [4.056, 4.056, 5.169], "face": "(0001)", "cells_in_the_ending": 1, "outer_planes_before_relaxing": "Te, Pd at 1.4 Å, Te at 2.7 Å", "on_the_relaxed_bare_face": "each element's outermost atom lies at a depth of 0.0 Å for Te and 1.4 Å for Pd", "note": "The lattice lengths are the unstrained crystal's, and the bare levels the strained film's.", "bare_work_function_eV": 4.88}, "fit": "6 cells of PdTe₂(0001) on 5 of YPd₃(100), with [11-20] along [010], in 83.4 Å² and 114 atoms; the film is strained by +0.7% and −3.1% in the plane and +1.9% along its normal", "values": {"work_of_separation_J_per_m2": 2.1, "shortest_distance_across_A": 2.53, "contact_potential_eV": 0.08}, "standard_errors": {"work_of_separation_J_per_m2": 0.09, "contact_potential_eV": 0.58, "shortest_distance_across_A": 0.04}, "definitions": {"work_of_separation_J_per_m2": "The energy to part the interface into two relaxed slabs, with the film still strained.", "shortest_distance_across_A": "The shortest distance between an atom of the substrate and one of the film.", "contact_potential_eV": "The film's work function less the substrate's, on the bare faces that join.", "standard_errors": "Rough allowances for tied endings, a field in a slab, charge in r²SCAN's bands or a semimetal's gap on the k-mesh. They aren't statistical, and leave out the method's own error."}, "search": ["the learned potential PET-MAD, with D3's dispersion, relaxed 32 placings of 2 pairs of endings, and has a work of separation of 2.13 J/m² for this one", "YPd₃ ends, before relaxing and in one cell of its face, in Pd₂, YPd at 2.0 Å", "PdTe₂ ends, before relaxing and in one cell of its face, in Te, Pd at 1.4 Å, Te at 2.7 Å"], "other_endings": ["in the same DFT with YPd₃ ending in YPd, Pd₂ at 2.0 Å, which ranks 0.15 J/m² behind: contact potential +1.24 eV and work of separation 1.91 J/m², with a bare work function of 3.65 eV for YPd₃ and Te–Pd nearest across (its joined cell's furthest atom, of Te, moved 0.47 Å)", "another pair of endings ties with the first, in this ranking or in the potential's alone, so its values could have come first"], "bonding": "shortest distance across 2.53 Å (Te–Pd, the film's atom first); contacts within 1.17 times their covalent radii and 0.7 Å of both atoms' shortest: Te–Pd 19.2 per nm² at 2.53–2.85 Å", "structure": {"cell_A": [[4.083, 0.0, 0.0], [0.0, 20.415, 0.0], [0.0, 0.0, 40.32]], "symbols": "Y Pd Pd Pd Y Pd Pd Pd Y Pd Pd Pd Y Pd Pd Pd Y Pd Pd Pd Y Pd Pd Pd Y Pd Pd Pd Y Pd Pd Pd Y Pd Pd Pd Y Pd Pd Pd Y Pd Pd Pd Y Pd Pd Pd Y Pd Pd Pd Y Pd Pd Pd Y Pd Pd Pd Te Pd Te Te Pd Te Te Pd Te Te Pd Te Te Pd Te Te Pd Te Te Pd Te Te Pd Te Te Pd Te Te Pd Te Te Pd Te Te Pd Te Te Pd Te Te Pd Te Te Pd Te Te Pd Te Te Pd Te Te Pd Te", "substrate_atoms": 60, "positions_from_the_learned_potential_A": [[0.0, 0.0, 7.33], [2.04, 2.04, 7.57], [4.08, 2.04, 9.42], [2.04, 0.0, 9.42], [4.08, 20.41, 11.49], [2.04, 2.04, 11.48], [4.08, 2.05, 13.52], [2.04, 0.03, 13.49], [4.08, 0.02, 15.54], [2.02, 2.05, 15.59], [4.01, 2.03, 17.63], [2.07, 20.34, 17.63], [0.0, 4.09, 7.33], [2.04, 6.12, 7.57], [4.08, 6.13, 9.42], [2.04, 4.08, 9.42], [4.08, 4.08, 11.49], [2.04, 6.13, 11.48], [0.0, 6.11, 13.48], [2.04, 4.06, 13.51], [4.07, 4.06, 15.58], [2.05, 6.11, 15.43], [0.06, 6.15, 17.38], [2.07, 4.18, 17.75], [0.0, 8.17, 7.33], [2.04, 10.21, 7.57], [4.08, 10.21, 9.42], [2.04, 8.17, 9.42], [4.08, 8.17, 11.49], [2.04, 10.21, 11.48], [4.08, 10.25, 13.51], [2.04, 8.19, 13.47], [0.01, 8.22, 15.46], [2.04, 10.24, 15.57], [4.06, 10.09, 17.68], [2.06, 8.02, 17.41], [0.0, 12.25, 7.33], [2.04, 14.29, 7.57], [4.08, 14.29, 9.42], [2.04, 12.25, 9.42], [4.08, 12.25, 11.49], [2.04, 14.29, 11.48], [4.08, 14.25, 13.53], [2.03, 12.26, 13.55], [4.05, 12.26, 15.64], [2.04, 14.26, 15.65], [4.05, 14.41, 17.86], [1.94, 12.19, 17.69], [0.0, 16.34, 7.33], [2.04, 18.37, 7.57], [4.08, 18.37, 9.42], [2.04, 16.33, 9.42], [4.08, 16.33, 11.49], [2.04, 18.38, 11.48], [0.01, 18.38, 13.48], [2.04, 16.3, 13.49], [0.01, 16.27, 15.49], [2.05, 18.39, 15.41], [0.07, 18.38, 17.39], [2.07, 16.51, 17.42], [3.69, 10.26, 32.99], [1.65, 11.36, 31.59], [1.65, 9.06, 30.21], [3.7, 10.15, 27.73], [1.65, 11.26, 26.33], [1.65, 8.96, 24.93], [3.75, 10.09, 22.56], [1.75, 11.2, 21.15], [1.55, 8.93, 19.76], [1.65, 6.86, 32.99], [3.69, 7.96, 31.59], [3.69, 5.66, 30.21], [1.65, 6.75, 27.73], [3.69, 7.85, 26.33], [3.69, 5.56, 24.93], [1.62, 6.65, 22.57], [3.64, 7.77, 21.19], [3.64, 5.47, 19.79], [3.69, 3.46, 32.99], [1.65, 4.55, 31.59], [1.65, 2.25, 30.21], [3.7, 3.35, 27.73], [1.65, 4.45, 26.33], [1.65, 2.15, 24.93], [3.68, 3.22, 22.47], [1.61, 4.32, 21.11], [1.88, 2.02, 19.39], [1.65, 0.05, 32.99], [3.69, 1.15, 31.59], [3.69, 19.26, 30.21], [1.65, 20.36, 27.73], [3.69, 1.05, 26.33], [3.69, 19.17, 24.93], [1.66, 20.28, 22.53], [3.77, 0.96, 21.09], [3.55, 19.04, 19.79], [3.69, 17.07, 32.99], [1.65, 18.16, 31.59], [1.65, 15.86, 30.21], [3.7, 16.96, 27.73], [1.65, 18.06, 26.33], [1.65, 15.76, 24.93], [3.65, 16.82, 22.57], [1.57, 17.93, 21.21], [1.66, 15.6, 19.76], [1.65, 13.66, 32.99], [3.69, 14.76, 31.59], [3.69, 12.46, 30.21], [1.65, 13.55, 27.73], [3.69, 14.66, 26.33], [3.69, 12.36, 24.93], [1.66, 13.44, 22.56], [3.69, 14.5, 21.15], [3.87, 12.23, 19.54]], "relaxed_positions_A": [[0.0, 0.0, 7.33], [2.04, 2.04, 7.57], [4.08, 2.04, 9.42], [2.04, 0.0, 9.42], [4.08, 20.41, 11.49], [2.04, 2.04, 11.48], [4.08, 2.05, 13.52], [2.05, 0.03, 13.5], [4.08, 0.02, 15.51], [2.03, 2.04, 15.6], [4.02, 2.04, 17.62], [2.09, 20.38, 17.64], [0.0, 4.09, 7.33], [2.04, 6.12, 7.57], [4.08, 6.13, 9.42], [2.04, 4.08, 9.42], [4.08, 4.08, 11.49], [2.04, 6.13, 11.48], [0.01, 6.11, 13.49], [2.04, 4.06, 13.52], [4.08, 4.06, 15.55], [2.06, 6.11, 15.46], [0.09, 6.12, 17.39], [2.1, 4.15, 17.76], [0.0, 8.17, 7.33], [2.04, 10.21, 7.57], [4.08, 10.21, 9.42], [2.04, 8.17, 9.42], [4.08, 8.17, 11.49], [2.04, 10.21, 11.48], [4.08, 10.25, 13.52], [2.05, 8.19, 13.49], [0.02, 8.21, 15.44], [2.04, 10.23, 15.6], [4.04, 10.1, 17.68], [2.08, 8.01, 17.44], [0.0, 12.25, 7.33], [2.04, 14.29, 7.57], [4.08, 14.29, 9.42], [2.04, 12.25, 9.42], [4.08, 12.25, 11.49], [2.04, 14.29, 11.48], [4.08, 14.26, 13.53], [2.03, 12.26, 13.56], [4.06, 12.26, 15.61], [2.04, 14.27, 15.66], [4.06, 14.4, 17.86], [1.94, 12.18, 17.69], [0.0, 16.34, 7.33], [2.04, 18.37, 7.57], [4.08, 18.37, 9.42], [2.04, 16.33, 9.42], [4.08, 16.33, 11.49], [2.04, 18.38, 11.48], [0.01, 18.38, 13.49], [2.05, 16.29, 13.5], [0.03, 16.28, 15.47], [2.07, 18.39, 15.44], [0.12, 18.4, 17.4], [2.1, 16.52, 17.43], [3.64, 10.23, 32.97], [1.6, 11.32, 31.57], [1.59, 9.02, 30.2], [3.64, 10.12, 27.71], [1.6, 11.22, 26.31], [1.59, 8.92, 24.91], [3.71, 10.07, 22.55], [1.73, 11.23, 21.15], [1.51, 8.99, 19.72], [1.6, 6.82, 32.97], [3.64, 7.92, 31.57], [3.63, 5.62, 30.2], [1.6, 6.71, 27.71], [3.64, 7.82, 26.31], [3.64, 5.52, 24.91], [1.56, 6.67, 22.53], [3.59, 7.8, 21.14], [3.56, 5.47, 19.76], [3.64, 3.42, 32.97], [1.6, 4.52, 31.57], [1.59, 2.22, 30.2], [3.64, 3.31, 27.71], [1.6, 4.42, 26.31], [1.59, 2.12, 24.91], [3.64, 3.21, 22.48], [1.55, 4.34, 21.11], [1.83, 2.04, 19.42], [1.6, 0.02, 32.97], [3.64, 1.12, 31.57], [3.63, 19.23, 30.2], [1.6, 20.32, 27.71], [3.64, 1.01, 26.31], [3.64, 19.13, 24.91], [1.59, 20.26, 22.48], [3.72, 0.96, 21.06], [3.41, 19.05, 19.72], [3.64, 17.03, 32.97], [1.6, 18.13, 31.57], [1.59, 15.83, 30.2], [3.64, 16.92, 27.71], [1.6, 18.03, 26.31], [1.59, 15.73, 24.91], [3.58, 16.83, 22.55], [1.48, 17.91, 21.15], [1.63, 15.56, 19.73], [1.6, 13.63, 32.97], [3.64, 14.73, 31.57], [3.63, 12.42, 30.2], [1.6, 13.52, 27.71], [3.64, 14.62, 26.31], [3.64, 12.33, 24.91], [1.63, 13.45, 22.56], [3.66, 14.49, 21.15], [3.85, 12.23, 19.54]], "largest_force_eV_per_A": 0.019}, "run_times": ["structure search with the learned potential PET-MAD and D3 (114 atoms): 132 s on 16 vCPUs (AMD EPYC).", "r²SCAN+rVV10 relaxation of a slab in our DFT code, 5 runs (54 to 114 atoms): 60 to 697 s each on 16 vCPUs (Intel Xeon).", "r²SCAN+rVV10 single point of a slab in our DFT code, 5 runs (54 to 114 atoms): 55 to 438 s each on 16 vCPUs (Intel Xeon)."]}